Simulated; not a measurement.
{"formula": "SrPd9Pt3", "space_group": "C2/m", "property": "Bader charges", "method": {"name": "r²SCAN, with Bader's analysis of the density", "program": "our DFT code", "known_error": "In our tests on over 100 crystals, our DFT code's and VASP's mean charges of an element differed by 0.01 e in the median, and by about 0.3 e at most, in perchlorates, where our DFT code's match a calculation with all the electrons."}, "notes": ["Sites are numbered by element in the order of the structure's list, and are given only where an element's atoms differ by 0.05 e or more.", "A Bader charge is not an oxidation state: in a salt it's usually smaller, and in an alloy it also counts how the atoms share the space.", "Our own script averages the atoms' charges, and gives any maximum of the density on a bond between two like atoms of a non-metal or metalloid to those atoms.", "Electrons between the atoms, as in an electride, count as an atom's unless the density has a maximum there.", "The values leave out spin–orbit coupling."], "values": {"mean_charges_e": {"Sr": 1.46, "Pd": -0.05, "Pt": -0.32}, "charges_of_unlike_sites_e": {"Pd1": -0.1, "Pd2": -0.09, "Pd3": 0.0, "Pt1": -0.36, "Pt2": -0.3}, "mean_basin_volumes_Å3": {"Sr": 17.0, "Pd": 16.5, "Pt": 17.5}}, "structure": {"cell": {"a": 5.268, "b": 12.868, "c": 6.938, "beta": 112.05}, "sites": [["Sr", "2a", 0, 0, 0], ["Pd", "2d", 0, 0.5, 0.5], ["Pd", "8j", 0.1121, 0.3882, 0.224], ["Pd", "8j", 0.171, 0.1758, 0.3513], ["Pt", "2c", 0, 0, 0.5], ["Pt", "4e", 0.25, 0.25, 0]], "relaxed_in": "r²SCAN", "starting_structure": "a calculated one from the Alexandria database"}, "ground_state": {"method": "r²SCAN", "program": "our DFT code", "energy_above_hull_meV_per_atom": 57, "magnetic_order": "none"}, "run_times": {"this_property": ["Our DFT code, r²SCAN single point with Bader charges (13 atoms, 384 k-points): 21 s on 16 vCPUs (AMD EPYC)."]}}